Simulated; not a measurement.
{"formula": "K3Np2PuTe6", "space_group": "C2/m", "property": "refractive index and optical absorption", "method": {"name": "r²SCAN+rVV10 by independent particles, moved to HSE06's gap, without excitons, local fields, phonons or spin–orbit coupling", "program": "dft", "known_error": "In our test on PbTe, whose gap spin–orbit coupling nearly closes, this method falsely made it a solar cell of 28% efficiency."}, "notes": ["Spin–orbit coupling, which is left out, splits a partly filled f shell, and may change the gap and this spectrum markedly.", "The onsets share the error of HSE06's gap. We have no test on such magnets, and in our tests on four magnetic dioxides of actinides HSE06 missed the measured gap by 0.3 eV on average.", "Coordinates of k are in the reciprocal axes of the conventional cell.", "The remaining notes are on the crystal's structure and ground state.", "A partly filled 5f shell has several states in r²SCAN, and a calculation can end in one that is up to 0.1 eV per atom above the lowest, with another gap and another ranking of the magnetic orders.", "The ground state's moments on neptunium and plutonium are the spins alone, without the orbital moments that spin–orbit coupling brings. The real moments on neptunium and plutonium, and their order, may be quite different, or they may vanish.", "The ground state's two gaps alone don't show whether spin–orbit coupling has inverted the bands.", "With moments on an open 5f shell, the gap in r²SCAN+rVV10 was typically one to two thirds of HSE06's in our tests, both without spin–orbit coupling, which may narrow them.", "With spin–orbit coupling a gap in r²SCAN+rVV10 is usually too narrow, unless the bands are inverted, so it needn't be nearer the real one than the gap without.", "r²SCAN+rVV10 can choose the wrong magnetic order, or give one to a crystal that really has none."], "caution": "Some of these results are doubtful; see the notes after them.", "values": {"refractive_index_at_long_wavelengths": 2.53, "electronic_permittivity": 6.4, "refractive_index_at_589_nm": 2.31, "refractive_index_at_589_nm_by_polarisation": {"along b": 2.27, "at 4° from a": 2.46, "nearly perpendicular to the ab plane": 2.43}, "birefringence_at_long_wavelengths": 0.371, "birefringence_at_589_nm": 0.186, "abbe_number": null, "onset_of_direct_absorption_at_1_per_μm_eV": 1.85, "onset_above_band_gap_eV": 0.39, "onset_of_direct_absorption_at_10_per_μm_eV": 1.89, "direct_absorption_at_589_nm_per_μm": 21, "efficiency_of_an_ideal_solar_cell_0.5_μm_thick_by_direct_absorption_percent": 19.2}, "structure": {"cell": {"a": 7.942, "b": 13.736, "c": 8.487, "beta": 108.17}, "sites": [["K", "2a", 0, 0, 0], ["K", "4g", 0, 0.3328, 0], ["Np", "4h", 0, 0.1665, 0.5], ["Pu", "2d", 0, 0.5, 0.5], ["Te", "4i", 0.2391, 0, 0.7161], ["Te", "8j", 0.2381, 0.3337, 0.7156]], "relaxed_in": "r²SCAN+rVV10", "starting_structure": "a calculated one from the Alexandria database"}, "ground_state": {"method": "r²SCAN+rVV10", "program": "dft", "energy_above_hull_meV_per_atom": 0, "magnetic_order": "ferromagnetic"}, "notes_on_the_results": {"notes": ["Spin–orbit coupling takes much of r²SCAN+rVV10's gap, so this spectrum, which lacks it, may be far from the real one.", "Every transition is moved up by 1.09 eV, which makes the least direct gap 1.85 eV, as in HSE06. The band gap in HSE06 is 1.46 eV, and without phonons nothing is absorbed between the two.", "The transition across r²SCAN+rVV10's least direct gap, at a point near k = (0.42, 0, −0.32), is weak: its Kane energy 2|p|²/m is 0.10 eV, as a mean over polarisations. The first transition at that point whose mean Kane energy is 1 eV or more lies 2.46 eV higher. But absorption is strong just above that gap, so the transition across the least direct gap doesn't describe the edge.", "Some polarisation reaches 1 per μm at 1.85 eV, and at 1.97 eV all of them do, a spread of 0.12 eV. The first polarisation lies at 3° from a and the last perpendicular to the ab plane, 88° apart.", "Up to 9 eV, the mean ε₂, smoothed by 0.1 eV, has 5 peaks, of which the lowest in energy and the most prominent are 4.2 at 2.0 eV, 3.6 at 2.6 eV, 6.4 at 4.9 eV and 8.1 at 7.7 eV.", "Light of 589 nm lies above the direct gap, so the index there is the real part of a complex one, which we haven't tested and which can change fast with the wavelength. The mean index doesn't rise from 656 nm to 486, where it is 3.46 and 2.83, so it has no Abbe number.", "Sunlight (AM1.5G) offers 30.6 mA/cm² above the band gap of 1.46 eV, of which a film 500 nm thick on a mirror, with no reflection at its front, absorbs 18.2 by direct transitions. With only the radiative loss of a perfect absorber with that gap, a film's efficiency would be 19.2%. With so indirect a gap a real film also absorbs with a phonon's help, as silicon does, and could be far more efficient. That is as uncertain as the absorption near the edge.", "The shift exceeds the gap that it corrects, so the strength of the absorption near the edge is uncertain. Where that absorption is strong, the index is uncertain too, even at long wavelengths. In a magnet one shift for all transitions is crude, and those within an ion's own shell, which colour many such crystals, are missing. With Np and Pu, spin–orbit coupling could lower the edge by anything from almost nothing to about 1.2 eV, and no value from this spectrum is corrected for that. If p, d or f levels of Np, Pu and Te form a band edge, spin–orbit coupling mixes them, which can brighten a weak or forbidden transition, though not one that parity forbids, and can shrink the spread between polarisations. r²SCAN+rVV10 misplaces the f levels of Np and Pu, so the transitions from or to them are unreliable."]}, "run_times": {"this_property": ["HSE06 single point with band energies (12 atoms, 3×3×3 k-mesh, bands at 11 k-points, spin-polarised): 68 min on 16 vCPUs (Intel Xeon).", "HSE06 single point with band energies (12 atoms, 3×3×3 k-mesh, bands at 11 k-points, spin-polarised): 14 min on 32 vCPUs (Intel Xeon).", "PBEsol+U single point, 2 runs (12 atoms, 8 k-points, spin-polarised): 45 s to 6.0 min each on 4 vCPUs (Intel Xeon).", "PBEsol+U search for the lowest filling of the orbitals (12 atoms, 8 k-points, spin-polarised, light settings): 14 min on 4 vCPUs (Intel Xeon).", "r²SCAN+rVV10 single point with independent-particle optics, with its SCF unconverged (12 atoms, 144 k-points, 111 empty bands, spin-polarised): 6.3 min on 16 vCPUs (Intel Xeon).", "r²SCAN+rVV10 single point with independent-particle optics (12 atoms, 144 k-points, 111 empty bands, k·p interpolation between the k-points, spin-polarised): 14 min on 32 vCPUs (AMD EPYC).", "r²SCAN+rVV10 single point with independent-particle optics (12 atoms, 144 k-points, 1 k-point for the optics, 57 empty bands, spin-polarised): 22 min on 16 vCPUs (Intel Xeon).", "Together these used 42 vCPU-hours."]}}